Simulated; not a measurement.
{"formula": "Ba5Mg4Si4", "space_group": "I4/m", "property": "relaxed structure and formation energy", "method": {"name": "r²SCAN", "program": "dft", "known_error": "On alloys and other crystals with few anions or none in our tests, it missed measured formation enthalpies by 0.05 eV per atom and volumes by 1.5% on average. Its competing phases and elements may have used any of our builds. Put on one zero, their energies agreed within 0.13 meV per atom in nine of ten, but about one magnetic run in fifty ended in another state."}, "notes": ["A learned potential took the relaxation's first steps, and DFT finished it. No distortion of lower symmetry was looked for, except any that an order of spins or orbitals brings, so the crystal may be unstable against one.", "The hull is built from a list of measured and predicted phases of these elements, in the same method. Most of those were relaxed by a learned potential and then loosely by DFT, which in a few left the potential's cell as it was.", "The states at the Fermi level are averaged over about 0.1 eV.", "A label such as Ba1 counts that element's sites, in the structure's order.", "The formation energy is relative to bcc Ba, hcp Mg and diamond Si.", "Our list of phases has no other structure of this formula, so none was compared."], "caution": "Some of these results are doubtful; see the notes after them.", "structure": {"cell": {"a": 12.892, "c": 4.724}, "sites": [["Ba", "2a", 0, 0, 0], ["Ba", "8h", 0.2942, 0.3663, 0], ["Mg", "8h", 0.1047, 0.5729, 0], ["Si", "8h", 0.0484, 0.2793, 0]], "relaxed_in": "r²SCAN", "before_relaxation": {"source": "a calculated one from the Alexandria database", "space_group": "I4/m", "cell": {"a": 12.932, "c": 4.739}, "sites": [["Ba", "2a", 0, 0, 0], ["Ba", "8h", 0.2926, 0.3664, 0], ["Mg", "8h", 0.1053, 0.5733, 0], ["Si", "8h", 0.0484, 0.2784, 0]]}}, "values": {"formation_energy_eV_per_atom": -0.358, "energy_above_hull_meV_per_atom": 85, "cohesive_energy_eV_per_atom": 3.1, "band_gap_eV": 0.0, "states_at_fermi_level_per_eV_per_atom": 0.41, "unenhanced_sommerfeld_coefficient_mJ_per_K2_per_mol_of_atoms": 0.97, "density_g_per_cm3": 3.79, "volume_Å3_per_atom": 30.2, "magnetic_order": "none", "dimensions_of_bonding": 3, "is_polar": false, "nearest_neighbours_Å": {"Mg–Si": 2.74, "Ba–Si": 3.36}, "neighbours": {"Ba1": "4 Si at 3.65 Å and 8 Ba at 3.95 Å", "Ba2": "5 Si (1 at 3.36, 2 at 3.46 and 2 at 3.64 Å), 4 Mg (1 at 3.61, 2 at 3.72 and 1 at 3.78 Å) and 4 Ba (2 at 3.95 and 2 at 3.98 Å)", "Mg": "3 Si (1 at 2.74 and 2 at 2.81 Å), 5 Mg (1 at 3.29 and 4 at 3.32 Å) and 4 Ba (1 at 3.61, 2 at 3.72 and 1 at 3.78 Å)", "Si": "3 Mg (1 at 2.74 and 2 at 2.81 Å) and 6 Ba at 3.36 to 3.65 Å"}, "lowest_mixture_of_other_formulas": [{"formula": "BaMgSi", "space_group": "P4/nmm", "share_of_atoms": 0.769, "formation_energy_eV_per_atom": -0.477, "structure_is_from": "the Materials Project"}, {"formula": "Ba2Si", "space_group": "Pnma", "share_of_atoms": 0.154, "formation_energy_eV_per_atom": -0.448, "structure_is_from": "the Materials Project"}, {"formula": "BaMg2", "space_group": "P6_3/mmc", "share_of_atoms": 0.077, "formation_energy_eV_per_atom": -0.097, "structure_is_from": "the Materials Project"}], "energy_above_that_mixture_meV_per_atom": 85}, "notes_on_the_results": {"notes": ["In a separate calculation of its elastic constants at 0 K, a strain lowered the structure's energy, so it came out mechanically unstable. These values are for it undistorted.", "No moments survive from a start with parallel spins."]}, "run_times": {"relaxation_and_ground_state": ["The learned potential PET-MAD, first guess at the structure, which DFT may not use (13 atoms): 19 s on 4 vCPUs (AMD EPYC).", "r²SCAN single point, 3 runs (13 atoms): from 11 s (81 k-points, light settings) to 28 s (24 k-points, spin-polarised) on 4 vCPUs, summing to 52 s.", "r²SCAN single point (13 atoms, 324 k-points): 15 s on 16 vCPUs (Intel Xeon).", "r²SCAN relaxation (13 atoms, 96 k-points, 5 steps): 10 s on 16 vCPUs (Intel Xeon).", "r²SCAN single point with band energies (13 atoms, 135 k-points, bands at 101 k-points): 8 s on 16 vCPUs (AMD EPYC).", "Together these used 14 vCPU-minutes."]}}